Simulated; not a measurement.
{"material": "amorphous Y₀.₆Ho₀.₄O₁.₅ on 4H-SiC", "family": "amorphous insulators on GaN and silicon carbide", "design": {"channel": "4H-SiC", "host": "Y", "guest": "Ho", "share": 0.4, "nitrogen": 0}, "what": "one periodic stack of partly crystallised Y₀.₆Ho₀.₄O₁.₅ and 4H-SiC(0001), with two interfaces", "formula": "Ho15Y23C120H24O69Si120", "method": "Quenched from the melt with the learned potential PET-MAD, and partly relaxed in r²SCAN (our DFT code) with the channel's inner planes held. The barriers use this stack's line-up, HSE06 edges for the channel, and dielectric-dependent PBE0 edges for the vibrating glass. The channel is two mirrored halves, whose backs are capped with hydrogen and face each other across a gap.", "check_against_measurements": {"summary": "Barriers for holes were compared with 18 photoemission values from three groups, mostly of simple oxides on GaN. A change of insulator within one group's values was 0.63 eV off, against 1.03 eV for predicting no change, but among the metal oxides alone it was hardly better than predicting no change. Barriers for electrons failed the same check (1.6 eV off, no better than no change), and oxynitrides, the interface's own dipole and the other properties are unchecked.", "properties": {"barrier for holes": {"bar": "missed, with an error in a change of 0.63 eV, where 0.5 was allowed and predicting no change gives 1.03", "least_change_taken_as_resolved": "0.65 eV"}}, "failed": {"barrier for electrons": "an error in a change of 1.63 eV, against a bar of 0.50 and 1.60 for predicting no change"}}, "known_limit": "Against 12 measured cases on GaN and SiC, ten of this method's conduction edges were within about 0.8 eV, as often high as low. MgO's was about 3 eV too low, and that of an oxide of Al and Ti 1.5 eV too high. So a change in the barrier for electrons between insulators was no better than predicting none. Where our DFT code holds a lanthanide's 4f shell in the core, it uses pslibrary's PAW files with an added f projector. That projector was set by agreement with VASP, so a repeat in VASP isn't wholly independent.", "caveats": ["The learned potential treated Ho as Y. DFT has Ho with its 4f shell in the core, so the edges leave out any 4f levels.", "By our own rule, a cell is partly crystallised if its cations' strongest Bragg peak is over half a perfect crystal's. Glassy ones have 0.15 to 0.4 of it, and some lie between.", "The hybrid's gaps of these glasses can miss those of real films by about 2 eV either way. Silica's is 9.9 eV against a measured 8.9 (Afanas'ev and Stesmans, 2000), and MgO's barriers on GaN are 2.3 eV for holes and 0.1 for electrons, against a measured 1.2 and 2.8 (Supardan and colleagues, 2019)."], "quench_ps": 13.8, "partly_crystallised": true, "strongest_bragg_peak_of_the_cations": 0.605, "barriers_ev": {"electrons": -0.256, "holes": 2.72}, "r2scan_gap_at_one_k_point_ev": 2.397, "largest_force_left_ev_angstrom": 0.047, "structure_from_learned_potential": {"lattice_angstrom": [[9.228, 5.328, 0.0], [-9.228, 5.328, 0.0], [0.0, 0.0, 45.142]], "sites_fractional": [["Si", 0.9922, 0.4957, 0.6057], ["Si", 0.162, 0.832, 0.6082], ["Si", 0.0007, 0.0024, 0.6095], ["Si", 0.1715, 0.3401, 0.6064], ["Si", 0.3327, 0.6685, 0.6054], ["Si", 0.3325, 0.1702, 0.6063], ["Si", 0.5008, 0.5099, 0.6066], ["Si", 0.6683, 0.8414, 0.6079], ["Si", 0.4921, 0.9984, 0.6078], ["Si", 0.6577, 0.3308, 0.6074], ["Si", 0.8286, 0.6657, 0.6086], ["Si", 0.8374, 0.1698, 0.608], ["C", 0.1624, 0.6663, 0.5935], ["C", 0.3281, 0.9995, 0.5934], ["C", 0.1646, 0.1678, 0.5937], ["C", 0.3345, 0.5044, 0.5918], ["C", 0.4996, 0.8367, 0.5931], ["C", 0.4974, 0.3382, 0.5929], ["C", 0.6683, 0.6735, 0.5936], ["C", 0.8363, 0.0036, 0.594], ["C", 0.6648, 0.1657, 0.5947], ["C", 0.8266, 0.4988, 0.5933], ["C", 0.9969, 0.8337, 0.5949], ["C", 0.0006, 0.3342, 0.5928], ["Si", 0.1658, 0.6669, 0.5514], ["Si", 0.3322, 0.9995, 0.5515], ["Si", 0.1657, 0.1663, 0.5516], ["Si", 0.3336, 0.5006, 0.5507], ["Si", 0.5004, 0.8342, 0.5514], ["Si", 0.4997, 0.3344, 0.5513], ["Si", 0.6673, 0.6681, 0.5516], ["Si", 0.8342, 0.0006, 0.5518], ["Si", 0.6664, 0.1663, 0.552], ["Si", 0.8317, 0.4998, 0.5515], ["Si", 0.9993, 0.8336, 0.5521], ["Si", 0.9999, 0.333, 0.5512], ["C", 0.1667, 0.5, 0.5375], ["C", 0.3333, 0.8333, 0.5375], ["C", 0.1667, 1.0, 0.5375], ["C", 0.3333, 0.3333, 0.5375], ["C", 0.5, 0.6667, 0.5375], ["C", 0.5, 0.1667, 0.5375], ["C", 0.6667, 0.5, 0.5375], ["C", 0.8333, 0.8333, 0.5375], ["C", 0.6667, 1.0, 0.5375], ["C", 0.8333, 0.3333, 0.5375], ["C", 0.0, 0.6667, 0.5375], ["C", 0.0, 0.1667, 0.5375], ["Si", 0.1667, 0.5, 0.4955], ["Si", 0.3333, 0.8333, 0.4955], ["Si", 0.1667, 1.0, 0.4955], ["Si", 0.3333, 0.3333, 0.4955], ["Si", 0.5, 0.6667, 0.4955], ["Si", 0.5, 0.1667, 0.4955], ["Si", 0.6667, 0.5, 0.4955], ["Si", 0.8333, 0.8333, 0.4955], ["Si", 0.6667, 1.0, 0.4955], ["Si", 0.8333, 0.3333, 0.4955], ["Si", 0.0, 0.6667, 0.4955], ["Si", 0.0, 0.1667, 0.4955], ["C", 0.1667, 0.6667, 0.4815], ["C", 0.3333, 0.0, 0.4815], ["C", 0.1667, 0.1667, 0.4815], ["C", 0.3333, 0.5, 0.4815], ["C", 0.5, 0.8333, 0.4815], ["C", 0.5, 0.3333, 0.4815], ["C", 0.6667, 0.6667, 0.4815], ["C", 0.8333, 0.0, 0.4815], ["C", 0.6667, 0.1667, 0.4815], ["C", 0.8333, 0.5, 0.4815], ["C", 0.0, 0.8333, 0.4815], ["C", 0.0, 0.3333, 0.4815], ["Si", 0.1667, 0.6667, 0.4397], ["Si", 0.3333, 0.0, 0.4397], ["Si", 0.1667, 0.1667, 0.4397], ["Si", 0.3333, 0.5, 0.4397], ["Si", 0.5, 0.8333, 0.4397], ["Si", 0.5, 0.3333, 0.4397], ["Si", 0.6667, 0.6667, 0.4397], ["Si", 0.8333, 0.0, 0.4397], ["Si", 0.6667, 0.1667, 0.4397], ["Si", 0.8333, 0.5, 0.4397], ["Si", 0.0, 0.8333, 0.4397], ["Si", 0.0, 0.3333, 0.4397], ["C", 1.0, 0.5, 0.4259], ["C", 0.1667, 0.8333, 0.4259], ["C", 0.0, 0.0, 0.4259], ["C", 0.1667, 0.3333, 0.4259], ["C", 0.3333, 0.6667, 0.4259], ["C", 0.3333, 0.1667, 0.4259], ["C", 0.5, 0.5, 0.4259], ["C", 0.6667, 0.8333, 0.4259], ["C", 0.5, 1.0, 0.4259], ["C", 0.6667, 0.3333, 0.4259], ["C", 0.8333, 0.6667, 0.4259], ["C", 0.8333, 0.1667, 0.4259], ["Si", 1.0, 0.5, 0.384], ["Si", 0.1667, 0.8333, 0.384], ["Si", 0.0, 0.0, 0.384], ["Si", 0.1667, 0.3333, 0.384], ["Si", 0.3333, 0.6667, 0.384], ["Si", 0.3333, 0.1667, 0.384], ["Si", 0.5, 0.5, 0.384], ["Si", 0.6667, 0.8333, 0.384], ["Si", 0.5, 1.0, 0.384], ["Si", 0.6667, 0.3333, 0.384], ["Si", 0.8333, 0.6667, 0.384], ["Si", 0.8333, 0.1667, 0.384], ["C", 0.1667, 0.6667, 0.37], ["C", 0.3333, 0.0, 0.37], ["C", 0.1667, 0.1667, 0.37], ["C", 0.3333, 0.5, 0.37], ["C", 0.5, 0.8333, 0.37], ["C", 0.5, 0.3333, 0.37], ["C", 0.6667, 0.6667, 0.37], ["C", 0.8333, 0.0, 0.37], ["C", 0.6667, 0.1667, 0.37], ["C", 0.8333, 0.5, 0.37], ["C", 0.0, 0.8333, 0.37], ["C", 0.0, 0.3333, 0.37], ["H", 0.1667, 0.6667, 0.3463], ["H", 0.3333, 0.0, 0.3463], ["H", 0.1667, 0.1667, 0.3463], ["H", 0.3333, 0.5, 0.3463], ["H", 0.5, 0.8333, 0.3463], ["H", 0.5, 0.3333, 0.3463], ["H", 0.6667, 0.6667, 0.3463], ["H", 0.8333, 0.0, 0.3463], ["H", 0.6667, 0.1667, 0.3463], ["H", 0.8333, 0.5, 0.3463], ["H", 0.0, 0.8333, 0.3463], ["H", 0.0, 0.3333, 0.3463], ["Si", 0.9982, 0.4996, 0.0003], ["Si", 0.1639, 0.8311, 0.9988], ["Si", 0.0051, 0.0071, 0.9995], ["Si", 0.1716, 0.3396, 0.0007], ["Si", 0.3356, 0.6685, 0.9989], ["Si", 0.3323, 0.1679, 0.0003], ["Si", 0.4992, 0.503, 0.0012], ["Si", 0.6732, 0.84, 0.9997], ["Si", 0.5007, 0.0021, 0.9987], ["Si", 0.6609, 0.3345, 0.9989], ["Si", 0.8312, 0.6661, 0.9989], ["Si", 0.8396, 0.1731, 0.9997], ["C", 0.1675, 0.6674, 0.013], ["C", 0.3322, 0.9991, 0.0129], ["C", 0.1689, 0.1705, 0.0143], ["C", 0.3355, 0.5056, 0.0148], ["C", 0.5023, 0.8362, 0.0128], ["C", 0.4977, 0.3344, 0.0142], ["C", 0.668, 0.6703, 0.0137], ["C", 0.8374, 0.0051, 0.0137], ["C", 0.6675, 0.1692, 0.0125], ["C", 0.8307, 0.4996, 0.0134], ["C", 0.9996, 0.8348, 0.0128], ["C", 0.0026, 0.3369, 0.0144], ["Si", 0.167, 0.6668, 0.0554], ["Si", 0.333, 0.9995, 0.0553], ["Si", 0.167, 0.1672, 0.0559], ["Si", 0.3336, 0.5013, 0.0561], ["Si", 0.5003, 0.8337, 0.0553], ["Si", 0.4996, 0.3334, 0.0559], ["Si", 0.6672, 0.6676, 0.0556], ["Si", 0.8341, 0.0008, 0.0556], ["Si", 0.6668, 0.1671, 0.0551], ["Si", 0.8326, 0.4998, 0.0554], ["Si", 0.9999, 0.8335, 0.0552], ["Si", 0.0003, 0.3338, 0.0559], ["C", 0.1667, 0.5, 0.0696], ["C", 0.3333, 0.8333, 0.0696], ["C", 0.1667, 1.0, 0.0696], ["C", 0.3333, 0.3333, 0.0696], ["C", 0.5, 0.6667, 0.0696], ["C", 0.5, 0.1667, 0.0696], ["C", 0.6667, 0.5, 0.0696], ["C", 0.8333, 0.8333, 0.0696], ["C", 0.6667, 1.0, 0.0696], ["C", 0.8333, 0.3333, 0.0696], ["C", 0.0, 0.6667, 0.0696], ["C", 0.0, 0.1667, 0.0696], ["Si", 0.1667, 0.5, 0.1116], ["Si", 0.3333, 0.8333, 0.1116], ["Si", 0.1667, 1.0, 0.1116], ["Si", 0.3333, 0.3333, 0.1116], ["Si", 0.5, 0.6667, 0.1116], ["Si", 0.5, 0.1667, 0.1116], ["Si", 0.6667, 0.5, 0.1116], ["Si", 0.8333, 0.8333, 0.1116], ["Si", 0.6667, 1.0, 0.1116], ["Si", 0.8333, 0.3333, 0.1116], ["Si", 0.0, 0.6667, 0.1116], ["Si", 0.0, 0.1667, 0.1116], ["C", 0.1667, 0.6667, 0.1255], ["C", 0.3333, 0.0, 0.1255], ["C", 0.1667, 0.1667, 0.1255], ["C", 0.3333, 0.5, 0.1255], ["C", 0.5, 0.8333, 0.1255], ["C", 0.5, 0.3333, 0.1255], ["C", 0.6667, 0.6667, 0.1255], ["C", 0.8333, 0.0, 0.1255], ["C", 0.6667, 0.1667, 0.1255], ["C", 0.8333, 0.5, 0.1255], ["C", 0.0, 0.8333, 0.1255], ["C", 0.0, 0.3333, 0.1255], ["Si", 0.1667, 0.6667, 0.1673], ["Si", 0.3333, 0.0, 0.1673], ["Si", 0.1667, 0.1667, 0.1673], ["Si", 0.3333, 0.5, 0.1673], ["Si", 0.5, 0.8333, 0.1673], ["Si", 0.5, 0.3333, 0.1673], ["Si", 0.6667, 0.6667, 0.1673], ["Si", 0.8333, 0.0, 0.1673], ["Si", 0.6667, 0.1667, 0.1673], ["Si", 0.8333, 0.5, 0.1673], ["Si", 0.0, 0.8333, 0.1673], ["Si", 0.0, 0.3333, 0.1673], ["C", 1.0, 0.5, 0.1812], ["C", 0.1667, 0.8333, 0.1812], ["C", 0.0, 0.0, 0.1812], ["C", 0.1667, 0.3333, 0.1812], ["C", 0.3333, 0.6667, 0.1812], ["C", 0.3333, 0.1667, 0.1812], ["C", 0.5, 0.5, 0.1812], ["C", 0.6667, 0.8333, 0.1812], ["C", 0.5, 1.0, 0.1812], ["C", 0.6667, 0.3333, 0.1812], ["C", 0.8333, 0.6667, 0.1812], ["C", 0.8333, 0.1667, 0.1812], ["Si", 1.0, 0.5, 0.2231], ["Si", 0.1667, 0.8333, 0.2231], ["Si", 0.0, 0.0, 0.2231], ["Si", 0.1667, 0.3333, 0.2231], ["Si", 0.3333, 0.6667, 0.2231], ["Si", 0.3333, 0.1667, 0.2231], ["Si", 0.5, 0.5, 0.2231], ["Si", 0.6667, 0.8333, 0.2231], ["Si", 0.5, 1.0, 0.2231], ["Si", 0.6667, 0.3333, 0.2231], ["Si", 0.8333, 0.6667, 0.2231], ["Si", 0.8333, 0.1667, 0.2231], ["C", 0.1667, 0.6667, 0.2371], ["C", 0.3333, 0.0, 0.2371], ["C", 0.1667, 0.1667, 0.2371], ["C", 0.3333, 0.5, 0.2371], ["C", 0.5, 0.8333, 0.2371], ["C", 0.5, 0.3333, 0.2371], ["C", 0.6667, 0.6667, 0.2371], ["C", 0.8333, 0.0, 0.2371], ["C", 0.6667, 0.1667, 0.2371], ["C", 0.8333, 0.5, 0.2371], ["C", 0.0, 0.8333, 0.2371], ["C", 0.0, 0.3333, 0.2371], ["H", 0.1667, 0.6667, 0.2608], ["H", 0.3333, 0.0, 0.2608], ["H", 0.1667, 0.1667, 0.2608], ["H", 0.3333, 0.5, 0.2608], ["H", 0.5, 0.8333, 0.2608], ["H", 0.5, 0.3333, 0.2608], ["H", 0.6667, 0.6667, 0.2608], ["H", 0.8333, 0.0, 0.2608], ["H", 0.6667, 0.1667, 0.2608], ["H", 0.8333, 0.5, 0.2608], ["H", 0.0, 0.8333, 0.2608], ["H", 0.0, 0.3333, 0.2608], ["O", 0.6468, 0.0514, 0.8524], ["Ho", 0.1588, 0.6315, 0.9307], ["O", 0.5707, 0.5194, 0.7956], ["Ho", 0.1051, 0.4879, 0.8588], ["O", 0.2595, 0.4749, 0.8273], ["O", 0.4939, 0.5064, 0.9652], ["O", 0.1339, 0.3548, 0.7602], ["Ho", 0.7662, 0.9269, 0.7443], ["O", 0.2413, 0.2051, 0.6937], ["O", 0.442, 0.1611, 0.8994], ["Y", 0.2895, 0.0113, 0.6753], ["O", 0.8536, 0.4536, 0.7568], ["O", 0.6422, 0.2659, 0.8097], ["O", 0.6839, 0.8508, 0.9629], ["O", 0.4584, 0.3176, 0.8487], ["O", 0.5061, 0.7138, 0.7574], ["O", 0.4326, 0.8382, 0.8138], ["Y", 0.6322, 0.2501, 0.8653], ["O", 0.5047, 0.5332, 0.6427], ["Y", 0.4455, 0.3658, 0.6745], ["Ho", 0.5886, 0.5495, 0.7425], ["Ho", 0.9916, 0.937, 0.8121], ["O", 0.0055, 0.0043, 0.647], ["O", 0.9401, 0.3404, 0.8236], ["O", 0.6363, 0.3211, 0.6435], ["Y", 0.6339, 0.06, 0.8015], ["O", 0.5699, 0.7324, 0.8494], ["Y", 0.2327, 0.834, 0.8], ["Y", 0.6019, 0.2448, 0.7366], ["O", 0.1949, 0.9531, 0.8374], ["Ho", 0.6565, 0.0702, 0.6735], ["Ho", 0.2463, 0.1452, 0.8706], ["O", 0.8515, 0.1723, 0.6446], ["O", 0.1237, 0.9271, 0.7147], ["O", 0.9926, 0.4969, 0.9639], ["Y", 0.4471, 0.3437, 0.9308], ["Ho", 0.0004, 0.6983, 0.7414], ["O", 0.6698, 0.8588, 0.6442], ["O", 0.8174, 0.9837, 0.7951], ["O", 0.8544, 0.182, 0.9635], ["O", 0.4342, 0.3028, 0.7509], ["O", 0.4726, 0.9926, 0.6441], ["Y", 0.9245, 0.2967, 0.7369], ["O", 0.8646, 0.0123, 0.9091], ["O", 0.63, 0.4262, 0.7058], ["O", 0.6428, 0.3368, 0.9627], ["Y", 0.5011, 0.709, 0.6741], ["O", 0.9752, 0.4816, 0.6416], ["O", 0.0361, 0.1217, 0.8464], ["Y", 0.8199, 0.4514, 0.9322], ["Y", 0.4396, 0.8933, 0.737], ["O", 0.1835, 0.3501, 0.9653], ["Ho", 0.2706, 0.55, 0.7337], ["O", 0.4987, 0.0032, 0.9619], ["O", 0.2164, 0.7174, 0.7562], ["O", 0.3307, 0.7328, 0.701], ["Y", 0.5294, 0.6841, 0.9353], ["Y", 0.6361, 0.5681, 0.859], ["Y", 0.9272, 0.8189, 0.6808], ["O", 0.2306, 0.7124, 0.8833], ["Ho", 0.0909, 0.2773, 0.8065], ["O", 0.6992, 0.1014, 0.7534], ["Y", 0.937, 0.8463, 0.9323], ["O", 0.4361, 0.5295, 0.7066], ["O", 0.7738, 0.2664, 0.7008], ["O", 0.0163, 0.0198, 0.9633], ["O", 0.0641, 0.4279, 0.9062], ["Y", 0.0457, 0.7613, 0.8686], ["Y", 0.4387, 0.2665, 0.7999], ["O", 0.9979, 0.7708, 0.7859], ["O", 0.4261, 0.0379, 0.7742], ["O", 0.9678, 0.6591, 0.9119], ["O", 0.6266, 0.9024, 0.7053], ["Ho", 0.8112, 0.9757, 0.8631], ["O", 0.3393, 0.1751, 0.6423], ["O", 0.5338, 0.8549, 0.9078], ["O", 0.0903, 0.4266, 0.7014], ["O", 0.9796, 0.6486, 0.6939], ["O", 0.156, 0.8251, 0.6455], ["O", 0.2503, 0.2819, 0.9062], ["O", 0.8023, 0.747, 0.7271], ["Y", 0.687, 0.0536, 0.9316], ["O", 0.1889, 0.3544, 0.6422], ["O", 0.1794, 0.1339, 0.7895], ["O", 0.135, 0.9509, 0.9023], ["Ho", 0.8614, 0.482, 0.8084], ["O", 0.4715, 0.0693, 0.7054], ["Y", 0.8018, 0.4525, 0.6743], ["Y", 0.186, 0.1413, 0.7392], ["Ho", 0.1509, 0.6234, 0.6702], ["O", 0.1593, 0.8225, 0.9618], ["O", 0.9597, 0.104, 0.7222], ["Ho", 0.3202, 0.0014, 0.9341], ["O", 0.0786, 0.6426, 0.8303], ["O", 0.7408, 0.2521, 0.9064], ["O", 0.3399, 0.6692, 0.9618], ["O", 0.3336, 0.6695, 0.6416], ["O", 0.333, 0.1645, 0.9636], ["O", 0.8261, 0.6611, 0.9627], ["O", 0.8231, 0.6586, 0.6452], ["Ho", 0.0495, 0.215, 0.6745], ["Y", 0.4494, 0.8381, 0.8641], ["O", 0.7871, 0.4871, 0.8555], ["Y", 0.0515, 0.2363, 0.9298], ["Y", 0.461, 0.6451, 0.806], ["O", 0.5963, 0.5523, 0.9064], ["O", 0.8633, 0.8005, 0.8529]]}, "structure_after_r2scan": {"lattice_angstrom": [[9.228, 5.328, 0.0], [-9.228, 5.328, 0.0], [0.0, 0.0, 45.142]], "sites_fractional": [["Si", 0.9927, 0.4932, 0.6053], ["Si", 0.1617, 0.8275, 0.6086], ["Si", 0.9994, 0.9974, 0.6095], ["Si", 0.1695, 0.338, 0.6068], ["Si", 0.3347, 0.6669, 0.6056], ["Si", 0.3317, 0.1658, 0.6064], ["Si", 0.4994, 0.5039, 0.6064], ["Si", 0.667, 0.8379, 0.6078], ["Si", 0.4944, 0.9973, 0.6077], ["Si", 0.6586, 0.3297, 0.6073], ["Si", 0.8284, 0.6617, 0.6088], ["Si", 0.8377, 0.1671, 0.6082], ["C", 0.1636, 0.6637, 0.5937], ["C", 0.3284, 0.9962, 0.5937], ["C", 0.1641, 0.1656, 0.5942], ["C", 0.334, 0.5013, 0.5921], ["C", 0.4999, 0.835, 0.5929], ["C", 0.4967, 0.3341, 0.5929], ["C", 0.6672, 0.6697, 0.594], ["C", 0.8355, 0.0003, 0.5941], ["C", 0.6659, 0.1648, 0.5948], ["C", 0.8272, 0.4967, 0.5932], ["C", 0.997, 0.8302, 0.595], ["C", 0.9999, 0.3314, 0.5925], ["Si", 0.1662, 0.6665, 0.5514], ["Si", 0.332, 0.9987, 0.5516], ["Si", 0.1656, 0.1661, 0.5518], ["Si", 0.3334, 0.5, 0.5509], ["Si", 0.5004, 0.8339, 0.5513], ["Si", 0.4994, 0.3337, 0.5512], ["Si", 0.6671, 0.6675, 0.5517], ["Si", 0.8341, 0.0, 0.5519], ["Si", 0.6668, 0.1662, 0.552], ["Si", 0.8316, 0.4994, 0.5514], ["Si", 0.9994, 0.8329, 0.5522], ["Si", 0.9998, 0.3324, 0.5511], ["C", 0.1667, 0.5, 0.5375], ["C", 0.3333, 0.8333, 0.5375], ["C", 0.1667, 1.0, 0.5375], ["C", 0.3333, 0.3333, 0.5375], ["C", 0.5, 0.6667, 0.5375], ["C", 0.5, 0.1667, 0.5375], ["C", 0.6667, 0.5, 0.5375], ["C", 0.8333, 0.8333, 0.5375], ["C", 0.6667, 1.0, 0.5375], ["C", 0.8333, 0.3333, 0.5375], ["C", 0.0, 0.6667, 0.5375], ["C", 0.0, 0.1667, 0.5375], ["Si", 0.1667, 0.5, 0.4955], ["Si", 0.3333, 0.8333, 0.4955], ["Si", 0.1667, 1.0, 0.4955], ["Si", 0.3333, 0.3333, 0.4955], ["Si", 0.5, 0.6667, 0.4955], ["Si", 0.5, 0.1667, 0.4955], ["Si", 0.6667, 0.5, 0.4955], ["Si", 0.8333, 0.8333, 0.4955], ["Si", 0.6667, 1.0, 0.4955], ["Si", 0.8333, 0.3333, 0.4955], ["Si", 0.0, 0.6667, 0.4955], ["Si", 0.0, 0.1667, 0.4955], ["C", 0.1667, 0.6667, 0.4815], ["C", 0.3333, 0.0, 0.4815], ["C", 0.1667, 0.1667, 0.4815], ["C", 0.3333, 0.5, 0.4815], ["C", 0.5, 0.8333, 0.4815], ["C", 0.5, 0.3333, 0.4815], ["C", 0.6667, 0.6667, 0.4815], ["C", 0.8333, 0.0, 0.4815], ["C", 0.6667, 0.1667, 0.4815], ["C", 0.8333, 0.5, 0.4815], ["C", 0.0, 0.8333, 0.4815], ["C", 0.0, 0.3333, 0.4815], ["Si", 0.1667, 0.6667, 0.4397], ["Si", 0.3333, 0.0, 0.4397], ["Si", 0.1667, 0.1667, 0.4397], ["Si", 0.3333, 0.5, 0.4397], ["Si", 0.5, 0.8333, 0.4397], ["Si", 0.5, 0.3333, 0.4397], ["Si", 0.6667, 0.6667, 0.4397], ["Si", 0.8333, 0.0, 0.4397], ["Si", 0.6667, 0.1667, 0.4397], ["Si", 0.8333, 0.5, 0.4397], ["Si", 0.0, 0.8333, 0.4397], ["Si", 0.0, 0.3333, 0.4397], ["C", 1.0, 0.5, 0.4259], ["C", 0.1667, 0.8333, 0.4259], ["C", 0.0, 0.0, 0.4259], ["C", 0.1667, 0.3333, 0.4259], ["C", 0.3333, 0.6667, 0.4259], ["C", 0.3333, 0.1667, 0.4259], ["C", 0.5, 0.5, 0.4259], ["C", 0.6667, 0.8333, 0.4259], ["C", 0.5, 1.0, 0.4259], ["C", 0.6667, 0.3333, 0.4259], ["C", 0.8333, 0.6667, 0.4259], ["C", 0.8333, 0.1667, 0.4259], ["Si", 1.0, 0.5, 0.384], ["Si", 0.1667, 0.8333, 0.384], ["Si", 0.0, 0.0, 0.384], ["Si", 0.1667, 0.3333, 0.384], ["Si", 0.3333, 0.6667, 0.384], ["Si", 0.3333, 0.1667, 0.384], ["Si", 0.5, 0.5, 0.384], ["Si", 0.6667, 0.8333, 0.384], ["Si", 0.5, 1.0, 0.384], ["Si", 0.6667, 0.3333, 0.384], ["Si", 0.8333, 0.6667, 0.384], ["Si", 0.8333, 0.1667, 0.384], ["C", 0.1667, 0.6667, 0.37], ["C", 0.3333, 0.0, 0.37], ["C", 0.1667, 0.1667, 0.37], ["C", 0.3333, 0.5, 0.37], ["C", 0.5, 0.8333, 0.37], ["C", 0.5, 0.3333, 0.37], ["C", 0.6667, 0.6667, 0.37], ["C", 0.8333, 0.0, 0.37], ["C", 0.6667, 0.1667, 0.37], ["C", 0.8333, 0.5, 0.37], ["C", 0.0, 0.8333, 0.37], ["C", 0.0, 0.3333, 0.37], ["H", 0.1667, 0.6667, 0.3463], ["H", 0.3333, 0.0, 0.3463], ["H", 0.1667, 0.1667, 0.3463], ["H", 0.3333, 0.5, 0.3463], ["H", 0.5, 0.8333, 0.3463], ["H", 0.5, 0.3333, 0.3463], ["H", 0.6667, 0.6667, 0.3463], ["H", 0.8333, 0.0, 0.3463], ["H", 0.6667, 0.1667, 0.3463], ["H", 0.8333, 0.5, 0.3463], ["H", 0.0, 0.8333, 0.3463], ["H", 0.0, 0.3333, 0.3463], ["Si", 0.0008, 0.4988, 0.0007], ["Si", 0.164, 0.8286, 0.999], ["Si", 0.0041, 0.0034, 0.9993], ["Si", 0.1707, 0.3364, 0.0003], ["Si", 0.3366, 0.6659, 0.9993], ["Si", 0.3329, 0.1641, 0.9999], ["Si", 0.498, 0.4978, 0.0012], ["Si", 0.6711, 0.8362, 0.0004], ["Si", 0.5034, 0.9999, 0.9996], ["Si", 0.6641, 0.3332, 0.9983], ["Si", 0.8301, 0.6641, 0.9992], ["Si", 0.8393, 0.1714, 0.9993], ["C", 0.1689, 0.6663, 0.0132], ["C", 0.3332, 0.9967, 0.0128], ["C", 0.1692, 0.1677, 0.0138], ["C", 0.3349, 0.5017, 0.0146], ["C", 0.5021, 0.8336, 0.0135], ["C", 0.4992, 0.3312, 0.0137], ["C", 0.6662, 0.6665, 0.0138], ["C", 0.8371, 0.0031, 0.0134], ["C", 0.669, 0.1683, 0.0127], ["C", 0.8323, 0.4986, 0.0132], ["C", 0.9998, 0.8328, 0.0128], ["C", 0.0026, 0.3344, 0.0143], ["Si", 0.1673, 0.6667, 0.0555], ["Si", 0.333, 0.999, 0.0553], ["Si", 0.1671, 0.1668, 0.0556], ["Si", 0.3334, 0.5005, 0.056], ["Si", 0.5001, 0.8331, 0.0555], ["Si", 0.4998, 0.3327, 0.0556], ["Si", 0.6666, 0.6667, 0.0557], ["Si", 0.8342, 0.0008, 0.0555], ["Si", 0.6673, 0.1672, 0.0552], ["Si", 0.8326, 0.4994, 0.0553], ["Si", 0.9999, 0.8332, 0.0552], ["Si", 0.0002, 0.3332, 0.0558], ["C", 0.1667, 0.5, 0.0696], ["C", 0.3333, 0.8333, 0.0696], ["C", 0.1667, 1.0, 0.0696], ["C", 0.3333, 0.3333, 0.0696], ["C", 0.5, 0.6667, 0.0696], ["C", 0.5, 0.1667, 0.0696], ["C", 0.6667, 0.5, 0.0696], ["C", 0.8333, 0.8333, 0.0696], ["C", 0.6667, 1.0, 0.0696], ["C", 0.8333, 0.3333, 0.0696], ["C", 0.0, 0.6667, 0.0696], ["C", 0.0, 0.1667, 0.0696], ["Si", 0.1667, 0.5, 0.1116], ["Si", 0.3333, 0.8333, 0.1116], ["Si", 0.1667, 1.0, 0.1116], ["Si", 0.3333, 0.3333, 0.1116], ["Si", 0.5, 0.6667, 0.1116], ["Si", 0.5, 0.1667, 0.1116], ["Si", 0.6667, 0.5, 0.1116], ["Si", 0.8333, 0.8333, 0.1116], ["Si", 0.6667, 1.0, 0.1116], ["Si", 0.8333, 0.3333, 0.1116], ["Si", 0.0, 0.6667, 0.1116], ["Si", 0.0, 0.1667, 0.1116], ["C", 0.1667, 0.6667, 0.1255], ["C", 0.3333, 0.0, 0.1255], ["C", 0.1667, 0.1667, 0.1255], ["C", 0.3333, 0.5, 0.1255], ["C", 0.5, 0.8333, 0.1255], ["C", 0.5, 0.3333, 0.1255], ["C", 0.6667, 0.6667, 0.1255], ["C", 0.8333, 0.0, 0.1255], ["C", 0.6667, 0.1667, 0.1255], ["C", 0.8333, 0.5, 0.1255], ["C", 0.0, 0.8333, 0.1255], ["C", 0.0, 0.3333, 0.1255], ["Si", 0.1667, 0.6667, 0.1673], ["Si", 0.3333, 0.0, 0.1673], ["Si", 0.1667, 0.1667, 0.1673], ["Si", 0.3333, 0.5, 0.1673], ["Si", 0.5, 0.8333, 0.1673], ["Si", 0.5, 0.3333, 0.1673], ["Si", 0.6667, 0.6667, 0.1673], ["Si", 0.8333, 0.0, 0.1673], ["Si", 0.6667, 0.1667, 0.1673], ["Si", 0.8333, 0.5, 0.1673], ["Si", 0.0, 0.8333, 0.1673], ["Si", 0.0, 0.3333, 0.1673], ["C", 1.0, 0.5, 0.1812], ["C", 0.1667, 0.8333, 0.1812], ["C", 0.0, 0.0, 0.1812], ["C", 0.1667, 0.3333, 0.1812], ["C", 0.3333, 0.6667, 0.1812], ["C", 0.3333, 0.1667, 0.1812], ["C", 0.5, 0.5, 0.1812], ["C", 0.6667, 0.8333, 0.1812], ["C", 0.5, 1.0, 0.1812], ["C", 0.6667, 0.3333, 0.1812], ["C", 0.8333, 0.6667, 0.1812], ["C", 0.8333, 0.1667, 0.1812], ["Si", 1.0, 0.5, 0.2231], ["Si", 0.1667, 0.8333, 0.2231], ["Si", 0.0, 0.0, 0.2231], ["Si", 0.1667, 0.3333, 0.2231], ["Si", 0.3333, 0.6667, 0.2231], ["Si", 0.3333, 0.1667, 0.2231], ["Si", 0.5, 0.5, 0.2231], ["Si", 0.6667, 0.8333, 0.2231], ["Si", 0.5, 1.0, 0.2231], ["Si", 0.6667, 0.3333, 0.2231], ["Si", 0.8333, 0.6667, 0.2231], ["Si", 0.8333, 0.1667, 0.2231], ["C", 0.1667, 0.6667, 0.2371], ["C", 0.3333, 0.0, 0.2371], ["C", 0.1667, 0.1667, 0.2371], ["C", 0.3333, 0.5, 0.2371], ["C", 0.5, 0.8333, 0.2371], ["C", 0.5, 0.3333, 0.2371], ["C", 0.6667, 0.6667, 0.2371], ["C", 0.8333, 0.0, 0.2371], ["C", 0.6667, 0.1667, 0.2371], ["C", 0.8333, 0.5, 0.2371], ["C", 0.0, 0.8333, 0.2371], ["C", 0.0, 0.3333, 0.2371], ["H", 0.1667, 0.6667, 0.2608], ["H", 0.3333, 0.0, 0.2608], ["H", 0.1667, 0.1667, 0.2608], ["H", 0.3333, 0.5, 0.2608], ["H", 0.5, 0.8333, 0.2608], ["H", 0.5, 0.3333, 0.2608], ["H", 0.6667, 0.6667, 0.2608], ["H", 0.8333, 0.0, 0.2608], ["H", 0.6667, 0.1667, 0.2608], ["H", 0.8333, 0.5, 0.2608], ["H", 0.0, 0.8333, 0.2608], ["H", 0.0, 0.3333, 0.2608], ["O", 0.6501, 0.0172, 0.852], ["Ho", 0.165, 0.6138, 0.9304], ["O", 0.5743, 0.4895, 0.7961], ["Ho", 0.1043, 0.4558, 0.8593], ["O", 0.2634, 0.4474, 0.8285], ["O", 0.4899, 0.4919, 0.965], ["O", 0.1425, 0.3273, 0.7606], ["Ho", 0.7749, 0.8997, 0.7437], ["O", 0.2498, 0.1901, 0.694], ["O", 0.4499, 0.1501, 0.9004], ["Y", 0.3022, 0.9981, 0.6746], ["O", 0.8621, 0.427, 0.7574], ["O", 0.6471, 0.2321, 0.8098], ["O", 0.6765, 0.8439, 0.9638], ["O", 0.4599, 0.2837, 0.8481], ["O", 0.5105, 0.6841, 0.7578], ["O", 0.4356, 0.8058, 0.814], ["Y", 0.6322, 0.2169, 0.8646], ["O", 0.5013, 0.5174, 0.6429], ["Y", 0.4589, 0.3509, 0.6742], ["Ho", 0.5955, 0.5235, 0.7426], ["Ho", 0.0005, 0.9127, 0.8119], ["O", 0.0038, 0.9942, 0.647], ["O", 0.9452, 0.3077, 0.8236], ["O", 0.6377, 0.324, 0.6437], ["Y", 0.6382, 0.0252, 0.8014], ["O", 0.5798, 0.7081, 0.8493], ["Y", 0.2362, 0.8032, 0.7997], ["Y", 0.6107, 0.2185, 0.7366], ["O", 0.2002, 0.9237, 0.8375], ["Ho", 0.6614, 0.0417, 0.6733], ["Ho", 0.2526, 0.1185, 0.8712], ["O", 0.8525, 0.1677, 0.6449], ["O", 0.1368, 0.9053, 0.7143], ["O", 0.0032, 0.4981, 0.9644], ["Y", 0.4558, 0.332, 0.9303], ["Ho", 0.0063, 0.6705, 0.7411], ["O", 0.6654, 0.8538, 0.6442], ["O", 0.8253, 0.9538, 0.7941], ["O", 0.8511, 0.1819, 0.9626], ["O", 0.4434, 0.2769, 0.7512], ["O", 0.4815, 0.9932, 0.6443], ["Y", 0.9318, 0.2685, 0.7375], ["O", 0.8597, 0.9747, 0.9087], ["O", 0.6387, 0.4022, 0.7065], ["O", 0.6534, 0.3342, 0.9616], ["Y", 0.5061, 0.6879, 0.6738], ["O", 0.9773, 0.4771, 0.6411], ["O", 0.0419, 0.0932, 0.8464], ["Y", 0.8355, 0.407, 0.9309], ["Y", 0.4452, 0.8656, 0.7366], ["O", 0.1784, 0.3437, 0.9647], ["Ho", 0.2775, 0.5236, 0.7337], ["O", 0.508, 0.9999, 0.9628], ["O", 0.22, 0.6852, 0.756], ["O", 0.3358, 0.7027, 0.7013], ["Y", 0.5349, 0.67, 0.9361], ["Y", 0.6409, 0.5399, 0.8583], ["Y", 0.9444, 0.8003, 0.68], ["O", 0.2293, 0.6716, 0.8817], ["Ho", 0.1017, 0.2521, 0.8071], ["O", 0.7059, 0.0721, 0.7536], ["Y", 0.9593, 0.8272, 0.9336], ["O", 0.4468, 0.5086, 0.7072], ["O", 0.7799, 0.2381, 0.7014], ["O", 0.0134, 0.0118, 0.9628], ["O", 0.0522, 0.4022, 0.9079], ["Y", 0.0509, 0.7322, 0.8683], ["Y", 0.4431, 0.2345, 0.7997], ["O", 0.0147, 0.7583, 0.7841], ["O", 0.4307, 0.0054, 0.7746], ["O", 0.97, 0.6302, 0.9121], ["O", 0.6331, 0.876, 0.7059], ["Ho", 0.8182, 0.9463, 0.8626], ["O", 0.3373, 0.1651, 0.6425], ["O", 0.5111, 0.8319, 0.9099], ["O", 0.0954, 0.4032, 0.7021], ["O", 0.9879, 0.6237, 0.6937], ["O", 0.1547, 0.8156, 0.6461], ["O", 0.2486, 0.2552, 0.9059], ["O", 0.8108, 0.7198, 0.7275], ["Y", 0.6877, 0.0243, 0.9322], ["O", 0.1797, 0.3543, 0.6429], ["O", 0.1884, 0.1102, 0.79], ["O", 0.1526, 0.9244, 0.9017], ["Ho", 0.8641, 0.4441, 0.8088], ["O", 0.4803, 0.0432, 0.7055], ["Y", 0.809, 0.4248, 0.6749], ["Y", 0.1932, 0.117, 0.739], ["Ho", 0.1556, 0.5934, 0.6702], ["O", 0.1574, 0.8194, 0.9615], ["O", 0.9656, 0.0778, 0.7218], ["Ho", 0.3359, 0.9912, 0.9354], ["O", 0.076, 0.6074, 0.8299], ["O", 0.741, 0.2124, 0.9044], ["O", 0.3433, 0.6643, 0.9623], ["O", 0.3415, 0.6695, 0.6417], ["O", 0.335, 0.1542, 0.9631], ["O", 0.8214, 0.6616, 0.9632], ["O", 0.8236, 0.6504, 0.6454], ["Ho", 0.057, 0.1956, 0.674], ["Y", 0.4525, 0.8051, 0.8641], ["O", 0.7877, 0.4518, 0.8555], ["Y", 0.0539, 0.2091, 0.9307], ["Y", 0.4653, 0.6154, 0.8062], ["O", 0.5879, 0.5357, 0.9045], ["O", 0.8711, 0.7727, 0.8519]]}, "definitions": "The barrier for holes is the channel's valence edge less the insulator's, and that for electrons is the insulator's conduction edge less the channel's. By our own rule, the glass's valence edge passes over one filled level for every 20 anions, which in oxides usually puts it 0.2 to 0.7 eV under the highest, and with nitrogen can put it further. Its conduction edge passes over up to as many empty levels that are spread over fewer than ten atoms.", "run_times": ["r²SCAN and HSE06 on the channel's crystal in our DFT code (8 atoms): 8 s on 16 vCPUs (Intel Xeon).", "melt, quench and vibrations of the glass with PET-MAD, 6 runs (100 atoms): 1,568 to 2,231 s each on 4 vCPUs (AMD EPYC).", "r²SCAN relaxation of the glass in our DFT code, 6 runs (100 atoms): 233 to 641 s each on 16 vCPUs (Intel Xeon).", "levels of the glass in our DFT code, once with HSE06 and twice with dielectric-dependent PBE0, 6 runs (100 atoms): 333 to 576 s each on 16 vCPUs (Intel Xeon).", "melt and quench of the insulator on the channel with PET-MAD, 10 runs (275 atoms): 631 to 1,515 s each on 16 vCPUs (AMD EPYC, Intel Xeon).", "r²SCAN relaxation of the stack in our DFT code, 10 runs (371 atoms): 283 to 717 s each on 16 vCPUs (Intel Xeon)."]}